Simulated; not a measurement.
{"formula": "C14H14CdN6O3S2", "space_group": "C2/c", "property": "Bader charges", "method": {"name": "r²SCAN+rVV10, with Bader's analysis of the density", "program": "our DFT code", "known_error": "In our tests on over 100 crystals, our DFT code's and VASP's mean charges of an element differed by 0.01 e in the median, and by about 0.3 e at most, in perchlorates, where our DFT code's match a calculation with all the electrons."}, "notes": ["Sites are numbered by element in the order of the structure's list, and are given only where an element's atoms differ by 0.05 e or more.", "A Bader charge is not an oxidation state: in a salt it's usually smaller, and in an alloy it also counts how the atoms share the space.", "Our own script averages the atoms' charges, and gives any maximum of the density on a bond between two like atoms of a non-metal or metalloid to those atoms.", "The remaining notes are on the crystal's structure and ground state.", "The gap in r²SCAN+rVV10 is typically 20 to 30% too narrow, by our tests."], "values": {"mean_charges_e": {"Cd": 1.26, "C": 0.45, "O": -1.26, "N": -1.35, "H": 0.29, "S": 0.14}, "charges_of_unlike_sites_e": {"C1": 1.55, "C2": -0.01, "C3": 0.0, "C4": 0.0, "C5": 0.55, "C6": 0.52, "C7": 0.55, "N1": -1.32, "N2": -1.34, "N3": -1.4, "H1": 0.61, "H2": 0.12, "H3": 0.51, "H4": 0.11, "H5": 0.45, "H6": 0.08, "H7": 0.12}, "mean_basin_volumes_Å3": {"Cd": 15.6, "C": 9.6, "O": 18.1, "N": 16.8, "H": 4.4, "S": 30.0}}, "structure": {"cell": {"a": 23.991, "b": 9.787, "c": 7.382, "beta": 94.31}, "sites": [["Cd", "4c", 0.25, 0.25, 0], ["C", "8f", 0.0548, 0.1322, 0.3857], ["C", "8f", 0.0738, 0.3736, 0.3104], ["C", "8f", 0.0898, 0.2371, 0.3022], ["C", "8f", 0.1064, 0.4725, 0.236], ["C", "8f", 0.1382, 0.2061, 0.2181], ["C", "8f", 0.154, 0.4327, 0.1554], ["C", "8f", 0.2156, 0.0742, 0.6163], ["O", "4e", 0, 0.6496, 0.25], ["O", "8f", 0.0142, 0.1692, 0.4693], ["N", "8f", 0.0673, 0, 0.3702], ["N", "8f", 0.1696, 0.3015, 0.1461], ["N", "8f", 0.2398, 0.0204, 0.0642], ["H", "8f", 0.0062, 0.2901, 0.6488], ["H", "8f", 0.0363, 0.4018, 0.3745], ["H", "8f", 0.0409, 0.0679, 0.9252], ["H", "8f", 0.094, 0.4213, 0.74], ["H", "8f", 0.0985, 0.0351, 0.7982], ["H", "8f", 0.1534, 0.1023, 0.2086], ["H", "8f", 0.181, 0.4939, 0.5956], ["S", "8f", 0.1809, 0.204, 0.6897]], "relaxed_in": "r²SCAN+rVV10", "starting_structure": "a measured one from the Crystallography Open Database"}, "ground_state": {"method": "r²SCAN+rVV10", "program": "our DFT code", "energy_above_hull_meV_per_atom": 192, "magnetic_order": "none"}, "notes_on_the_results": {"notes": ["The remaining notes are on the crystal's structure and ground state.", "Its volume ends 5% smaller than in the measured structure from which it began. The calculation leaves out thermal and zero-point expansion."]}, "run_times": {"this_property": ["Our DFT code, r²SCAN+rVV10 single point with Bader charges (80 atoms, 48 k-points): 47 s on 16 vCPUs (AMD EPYC)."]}}